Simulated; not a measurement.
{"formula": "SrBiSe3", "space_group": "C2/m", "property": "band gap under pressure", "method": {"name": "r²SCAN+rVV10, from cells of slightly less and more volume with the shape and atoms relaxed, at 0 K", "program": "dft", "known_error": "In our tests of r²SCAN on nine mostly stiff crystals without moments, the gap's dE/d ln V was on average 1.0 eV from the measured one and its dE/dP 7 meV per GPa, though a soft crystal's error per GPa can be many times that."}, "notes": ["The slopes leave out spin–orbit coupling, which can change them.", "The remaining notes are on the crystal's structure and ground state.", "Without spin–orbit coupling, the gap in r²SCAN+rVV10 of a compound of Pb, Bi or Po can be far wider than the real one, as it is in PbTe and Bi₂Te₃.", "With spin–orbit coupling a gap in r²SCAN+rVV10 is usually too narrow, so it needn't be nearer the real one than the gap without."], "values": {"gap_slope_with_pressure_meV_per_GPa": -54.9, "gap_slope_with_log_volume_eV": 1.73, "least_direct_gap_slope_with_log_volume_eV": 1.69, "hydrostatic_bulk_modulus_GPa": 31.4}, "structure": {"cell": {"a": 15.014, "b": 5.698, "c": 8.155, "beta": 113.26}, "sites": [["Sr", "4i", 0.1146, 0, 0.3129], ["Bi", "4i", 0.344, 0, 0.1216], ["Se", "4i", 0.1326, 0, 0.927], ["Se", "4i", 0.3371, 0, 0.4434], ["Se", "4i", 0.4531, 0, 0.8388]], "relaxed_in": "r²SCAN+rVV10", "starting_structure": "a calculated one from the Alexandria database"}, "ground_state": {"method": "r²SCAN+rVV10", "program": "dft", "energy_above_hull_meV_per_atom": 142, "band_gap_eV": 1.37, "band_gap_with_spin_orbit_eV": 0.92, "magnetic_order": "none"}, "notes_on_the_results": {"notes": ["With 2% less and more volume (steps of 0.02 in ln V), and the shape and atoms relaxed, the pressure changes by +0.67 and −0.58 GPa, which is a bulk modulus of 31.4 GPa. Each 1% of volume changes a by 0.49%, b by 0.11% and c by 0.39%, and the angles too.", "The r²SCAN+rVV10 gap changes by −36 meV when squeezed and by +33 meV when stretched, so dE/d ln V is 1.73 eV and dE/dP is −54.9 meV per GPa.", "The least direct gap changes by −35 meV when squeezed and by +32 meV when stretched, so its dE/d ln V is 1.69 eV and its dE/dP is −53.8 meV per GPa.", "The remaining notes are on the crystal's structure and ground state.", "The crystal lies 142 meV per atom above another structure of this formula, one from the Materials Project in space group P2_12_12_1."]}, "run_times": {"this_property": ["r²SCAN+rVV10 relaxation in a fixed cell, 9 runs (10 atoms, 135 k-points): from 10 s (5 steps) to 53 s (6 steps) on 16 vCPUs, summing to 4.6 min.", "r²SCAN+rVV10 single point with band energies, 3 runs (10 atoms, 36 k-points, bands at 52 k-points): 4 to 11 s each on 16 vCPUs, summing to 20 s.", "Together these used 79 vCPU-minutes."]}}